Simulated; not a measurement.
{"formula": "CeMoO4Cl", "space_group": "P2_1/c", "property": "relaxed structure and ground state", "method": {"name": "PBEsol", "program": "VASP 6.6.1", "in_general": "The crystal is relaxed with density functional theory in VASP, a plane-wave PAW code, using PBEsol, a GGA functional, with spin. DFT starts from a learned potential's guess (PET-MAD or PET-OMat) where that lies near the starting structure, and from the starting structure too where the guess goes far. A few collinear magnetic orders are tried wherever a moment survives, and the relaxation keeps the starting symmetry unless such an order lowers it. All this is at 0 K, for perfectly ordered crystals, without zero-point energy, spin–orbit coupling, a Hubbard U or long-range dispersion forces. VASP gives the energies, forces and stresses, and our own optimiser moves the atoms and the cell, with the stress corrected for the finite cutoff.", "caveats": ["The ground state's runs didn't search the filling of the open d or f shell, so a state of lower energy, perhaps with a gap, may have been missed."]}, "notes": ["Ce's 4f electrons are in the valence. Functionals often place such levels poorly, and we haven't tested PBEsol on them."], "caution": "Some of these results are doubtful; see the notes after them.", "values": {"volume_Å3_per_atom": 14.99, "density_g_per_cm3": 5.31, "formation_energy_eV_per_atom": -2.503, "band_gap_eV": 0.0, "magnetic_order": "ferromagnetic", "net_spin_moment_μB_per_formula_unit": 0.67, "largest_atomic_spin_moment_μB": 0.54}, "structure": {"cell": {"a": 9.562, "b": 5.839, "c": 7.519, "beta": 90.2}, "sites": [["Ce", "4e", 0.2129, 0.186, 0.1236], ["Mo", "4e", 0.3525, 0.7494, 0.8761], ["O", "4e", 0.2602, 0.0256, 0.4124], ["O", "4e", 0.2646, 0.0255, 0.8352], ["O", "4e", 0.3342, 0.6785, 0.6249], ["O", "4e", 0.4657, 0.2466, 0.624], ["Cl", "4e", 0.0184, 0.7318, 0.6275]], "relaxed_in": "PBEsol", "starting_structure": "a measured one from the Crystallography Open Database", "before_relaxation": {"space_group": "Pc", "cell": {"a": 9.551, "b": 5.793, "c": 7.95, "beta": 90.01}, "sites": [["Ce", "2a", 0, 0.0497, 0], ["Ce", "2a", 0.414, 0.4504, 0.2494], ["Mo", "2a", 0.5642, 0.002, 0.0349], ["Mo", "2a", 0.8492, 0.4941, 0.7833], ["O", "2a", 0.4694, 0.2714, 0.5238], ["O", "2a", 0.4751, 0.2634, 0.9682], ["O", "2a", 0.5465, 0.0702, 0.2514], ["O", "2a", 0.6711, 0.4984, 0.2404], ["O", "2a", 0.7446, 0.0269, 0.5009], ["O", "2a", 0.8568, 0.4391, 0.0015], ["O", "2a", 0.9351, 0.2304, 0.2746], ["O", "2a", 0.9403, 0.239, 0.7199], ["Cl", "2a", 0.1822, 0.4896, 0.9986], ["Cl", "2a", 0.2301, 0.0092, 0.2474]]}}, "measured": ["The calculation began from the structure of COD 7714750 (Jiao et al., Dalton Transactions, 2023, doi:10.1039/d3dt03640e)."], "notes_on_the_results": {"notes": ["Relaxed CeMoO₄Cl: space group P2_1/c, 28 atoms in the primitive cell, 14.99 Å³ per atom, 5.31 g/cm³", "The crystal began in space group Pc with 28 atoms in the primitive cell, and ended within 0.03 Å of this higher symmetry.", "Neighbours: Ce has 6 O at 2.36 to 2.45 Å and 3 Cl (1 at 2.91, 1 at 2.94 and 1 at 3.07 Å) [1 more Cl at 3.88 Å]. Mo has 5 O at 1.74 to 1.94 Å [MoO₅ trigonal bipyramid]. O1 and O2 have 1 Mo at 1.84 to 1.85 Å and 2 Ce at 2.36 to 2.41 Å. O3 has 2 Mo at 1.93 and 1.94 Å (153° apart) and 1 Ce at 2.42 Å. O4 has 1 Mo at 1.74 Å and 1 Ce at 2.45 Å. Cl has 3 Ce (1 at 2.91, 1 at 2.94 and 1 at 3.07 Å). The shortest Ce–Mo distance is 3.43 Å, Mo–Mo 3.76 Å and Ce–Ce 3.83 Å.", "DFT ends in this structure both from the starting structure and from a learned potential's guess.", "Formation energy: −2.503 eV per atom, from fcc Ce (space group Fm-3m), bcc Mo (space group Im-3m), O₂ molecules and Cl₂ molecules.", "Magnetism: undecided, since the lowest states are too close to rank with confidence. One has opposed spins and no net moment, and the results here are for another, which is ferromagnetic, with a net moment of 0.67 μB per formula unit (μ₀M = 0.074 T). The moments within atomic spheres, whose radii are about 0.4 of each atom's shortest bond and so grow with it, are Ce 0.54, Mo 0.04 μB.", "This is the lowest state found from eight collinear starts. On the structure relaxed from parallel spins, rougher runs with fewer k-points give the states these energies in meV per Ce, by the share of Ce–Ce pairs that are opposed: parallel, 0; all at 3.83 Å, none at 4.97 Å and all at 6.20 Å, +1.0; all at 3.83 Å, none at 4.97 Å and none at 6.20 Å, +1.6; none at 3.83 Å, all at 4.97 Å and none at 6.20 Å, +2.3. With the full k-points, the best other state lies 0.7 meV per Ce higher. The list leaves out further states, from +2.7 up.", "Band gap (PBEsol): none, so it is a metal. Its Fermi level lies about 0.5 eV above a gap of about 1.4 eV, with 4 electrons between them for every 28 atoms. The density of states at the Fermi level, averaged over about 0.1 eV, is 1.20 per eV per atom. Its spin polarisation is 83%, in favour of the majority spin."]}, "run_times": {"this_calculation": ["The learned potential PET-MAD, first guess at the structure, which DFT may not use (28 atoms): 16 s on 4 vCPUs (AMD EPYC).", "VASP, PBEsol single point, 11 runs: from 2.8 min (28 atoms, 36 k-points, light settings) to 2.2 h (56 atoms, 18 k-points, spin-polarised, light settings) on 32 vCPUs, summing to 7.0 h.", "The learned potential PET-OMat, finite-difference Hessian to precondition DFT's relaxation, 9 runs: from 12 s (28 atoms) to 27 s (56 atoms) on 4 vCPUs, summing to 2.5 min.", "VASP, PBEsol relaxation, 7 runs (28 atoms): from 15 min (120 k-points, 5 steps) to 8.7 h (48 k-points, spin-polarised, 10 steps) on 32 vCPUs, summing to 28 h.", "VASP, PBEsol relaxation, unfinished, 2 runs (24 k-points, spin-polarised): 5.0 h (56 atoms) and 10 h (28 atoms) on 32 vCPUs (AMD EPYC).", "VASP, PBEsol single point with band energies (28 atoms, 120 k-points, bands at 96 k-points, spin-polarised): 41 min on 32 vCPUs (AMD EPYC).", "Together these used 1634 vCPU-hours."]}}